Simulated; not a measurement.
{"formula": "AgSnO(PO4)", "space_group": "C2/c", "property": "point defect", "of": {"defect": "Al on Sn's site"}, "method": {"name": "HSE06 supercell at one k-point, with the atoms held where r²SCAN left them after a search in PBEsol, and corrected for its size", "program": "VASP 6.6.1, with our DFT code for the band gap and the permittivities, and pydefect 0.10.1 for the correction", "known_error": "Only two deep acceptors' levels were checked, which were 0.06 and 0.13 eV deeper than measured; it binds localised holes less deeply than our study in r²SCAN, by up to 2 eV in the widest gaps."}, "notes": ["Charges from +1 to −1 were calculated, in a supercell of 80 atoms whose images lie 10.3 Å apart. There, at one mean-value k-point, away from Γ, VASP relaxed nine defect structures with PBEsol, and then, with r²SCAN, the best at each charge that the defect held. A relaxation stops, often at its first step in the second functional, once it is predicted to gain under 4 meV more in the first or 8 meV in the second, and that gain is counted. One that runs out of steps may have up to 50 meV left. The size correction (after Kumagai and Oba) uses a static permittivity of 8.1 to 11.5 by axis.", "The remaining notes are on the crystal's structure and ground state.", "r²SCAN puts Cu's and Ag's filled d levels too high, so such a compound's gap is typically 0.8 to 1.5 eV too narrow, and can close."], "caution": "Some of these results are doubtful; see the notes after them.", "structure": {"cell": {"a": 6.944, "b": 8.795, "c": 7.253, "beta": 116.1}, "sites": [["Ag", "4e", 0, 0.3363, 0.25], ["Sn", "4a", 0, 0, 0], ["P", "4e", 0, 0.6818, 0.25], ["O", "4e", 0, 0.0827, 0.25], ["O", "8f", 0.0905, 0.2173, 0.6317], ["O", "8f", 0.1779, 0.4233, 0.9006]], "relaxed_in": "r²SCAN", "starting_structure": "a calculated one from the Alexandria database"}, "values": {"stable_charges": null, "transition_levels": null}, "ground_state": {"method": "r²SCAN", "program": "our DFT code", "energy_above_hull_meV_per_atom": 30, "magnetic_order": "none"}, "notes_on_the_results": {"notes": ["VASP then ran HSE06 on three of the defect's structures and on the perfect cell, with the atoms held. Those are the states that were stable in r²SCAN or might become so, and the hybrid hasn't tested any other charge. The valence-band top is the perfect cell's highest level, moved by r²SCAN's step from its k-point to the true top, and the gap of 3.2 eV is HSE06's by our DFT code. These values leave out spin–orbit coupling, which narrows the ground state's gap by 0.06 eV.", "Its levels in HSE06 aren't settled, since not every run finished soundly.", "Counting from the valence-band top, the study from r²SCAN's energies, in the same gap, has (0/−1) at 1.50 eV. That study's energy at a charge of 0 isn't plain r²SCAN's, whose self-interaction tends to spread a carrier. The trapped hole's energy is taken from its orbital, as calculated in the same structure without that carrier.", "These further numbers aren't settled. By HSE06's own states, at 0 and −1, (0/−1) lies 0.69 eV above the valence-band top."]}, "run_times": {"this_property": ["Our DFT code, r²SCAN single point (16 atoms, 48 k-points): 16 s on 4 vCPUs (Intel Xeon).", "Our DFT code, HSE06 single point with band energies (16 atoms, 48 k-points, bands at 2 k-points): 29 s on 16 vCPUs (AMD EPYC).", "Our DFT code, r²SCAN single point with band energies (16 atoms, 100 k-points, bands at 4 k-points): 20 s on 4 vCPUs (Intel Xeon).", "Our DFT code, r²SCAN DFPT Γ-point phonons, permittivity and Born charges with their ground state (16 atoms, 84 k-points, further k-points of its own for the field's response): 1.9 min on 16 vCPUs (Intel Xeon).", "pydefect, finite-size charge corrections, 18 runs: 2 to 3 s each on 4 vCPUs, summing to 44 s.", "Its runs, timed or not, include those on the perfect crystal, and the semilocal search for the defect's structures."]}}